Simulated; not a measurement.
{"formula": "BaAg2S2", "space_group": "P-3m1", "property": "refractive index and optical absorption", "method": {"name": "r²SCAN by independent particles, moved to HSE06's gap, without excitons, local fields, phonons or spin–orbit coupling", "program": "dft", "known_error": "In our tests on 54 crystals with direct gaps over 1.2 eV, it missed the refractive index measured below the gap by 3% on average, while Abbe numbers were about a quarter too high, and absorption near the edge was often only half the measured."}, "notes": ["The onsets share the error of HSE06's gap. In our tests on 80 compounds of Cu or Ag, HSE06 missed the measured gap by 0.35 eV on average, and was usually too narrow.", "The remaining notes are on the crystal's structure and ground state.", "A real form can lie above another if it is made at high pressure or temperature. DFT can also misrank two forms, as r²SCAN puts rutile above anatase, and hcp Co above bcc.", "r²SCAN puts Cu's and Ag's filled d levels too high, so such a compound's gap is typically 0.6 to 1.1 eV too narrow, and can close."], "caution": "Some of these results are doubtful; see the notes after them.", "structure": {"cell": {"a": 4.385, "c": 7.239}, "sites": [["Ag", "2d", "1/3", "2/3", 0.3761], ["Ba", "1a", 0, 0, 0], ["S", "2d", "1/3", "2/3", 0.7441]], "relaxed_in": "r²SCAN", "starting_structure": "a measured one from the Crystallography Open Database"}, "values": {"refractive_index_at_long_wavelengths": 2.47, "electronic_permittivity": 6.1, "refractive_index_at_589_nm": 2.76, "refractive_index_at_589_nm_by_polarisation": {"across c": 2.75, "along c": 2.77}, "birefringence_at_long_wavelengths": 0.005, "birefringence_at_589_nm": 0.017, "abbe_number": null, "onset_of_direct_absorption_at_1_per_μm_eV": 2.01, "onset_above_band_gap_eV": 0.05, "onset_of_direct_absorption_at_10_per_μm_eV": 3.3, "direct_absorption_at_589_nm_per_μm": 1.9, "efficiency_of_an_ideal_solar_cell_0.5_μm_thick_by_direct_absorption_percent": 21.5}, "ground_state": {"method": "r²SCAN", "program": "dft", "energy_above_hull_meV_per_atom": 26, "magnetic_order": "none"}, "notes_on_the_results": {"notes": ["Every transition is moved up by 0.59 eV, which makes the least direct gap 1.97 eV, as in HSE06. That is also its band gap.", "The transition across r²SCAN's least direct gap, at Γ, is allowed: its Kane energy 2|p|²/m is 3.0 eV, as a mean over polarisations (4.4 across c and 0.00 along c). That is summed over the 2 transitions within about 0.03 eV of the lowest. Another strong transition lies only 0.14 eV higher, and isn't counted.", "Some polarisation reaches 1 per μm at 1.99 eV, and at 2.12 eV all of them do, a spread of 0.14 eV. By axis, it is first reached at 1.99 eV across c and 2.12 eV along c.", "Up to 9 eV, the mean ε₂, smoothed, has peaks of 6.8 at 4.4 eV and 7.7 at 7.1 eV.", "Light of 589 nm lies above the direct gap, so the index there is the real part of a complex one, which we haven't tested and which can change fast with the wavelength. The mean index rises by 0.0877 from 656 to 486 nm, for an Abbe number of 20.0, which doesn't count, since the crystal absorbs at or near those wavelengths.", "Sunlight (AM1.5G) offers 15.4 mA/cm² above the band gap of 1.97 eV, of which a film 500 nm thick on a mirror, with no reflection at its front, absorbs 14.1. With only the radiative loss of a perfect absorber with that gap, a film's efficiency would be 21.5%.", "The remaining notes are on the crystal's structure and ground state.", "The crystal lies 26 meV per atom above another structure of this formula, one from our own calculations in space group R-3."]}, "run_times": {"this_property": ["HSE06 single point (5 atoms, 144 k-points): 15 s on 16 vCPUs (AMD EPYC).", "r²SCAN single point with independent-particle optics, 2 runs (5 atoms, 196 k-points): 5 s (1 k-point for the optics, 14 empty bands) and 2.8 min (28 empty bands) on 4 vCPUs (AMD EPYC).", "Together these used 15 vCPU-minutes."]}}